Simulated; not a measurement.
{"formula": "V4Mn3Ir", "space_group": "Pmmm", "property": "plasma frequency and Fermi velocity", "method": {"name": "r²SCAN", "program": "The DFT code and BoltzTraP2 26.3.1", "known_error": "In our tests on 28 metals, its plasma frequencies missed the measured ones by 13% in the median and were mostly too high, most of all in the magnets Fe and FeSn, at 1.7 and 2.6 times the measured."}, "notes": ["BoltzTraP2 interpolated the bands from 810 irreducible k-points. The sums over the Fermi surface are at 300 K, without spin–orbit coupling. The plasma frequency is Drude's, unscreened. All electrons are taken to have one mean free path λ, which isn't calculated. Correlations that make electrons heavier are left out.", "These are the figures of the magnetic order that is given, and can change much with that order.", "The remaining notes are on the crystal's structure and ground state.", "r²SCAN can give a metal moments that are too large, or that the real one lacks, and can choose the wrong order.", "r²SCAN's large moments on V or Mn made several metals' volumes over 5% too large in our tests."], "structure": {"cell": {"a": 2.978, "b": 4.287, "c": 8.571}, "sites": [["V", "1a", 0, 0, 0], ["V", "1c", 0, 0, 0.5], ["V", "2r", 0, 0.5, 0.2477], ["Mn", "1f", 0.5, 0.5, 0], ["Mn", "2s", 0.5, 0, 0.2485], ["Ir", "1h", 0.5, 0.5, 0.5]], "relaxed_in": "r²SCAN", "starting_structure": "a calculated one from the Alexandria database"}, "values": {"plasma_frequency_eV": 4.3, "rms_fermi_velocity_1e5_m_per_s": 3.85, "resistivity_times_mean_free_path_1e-16_ohm_m2": 12.0, "lowest_plasma_frequency_eV": 3.87, "highest_plasma_frequency_eV": 4.58, "resistivity_times_mean_free_path_along_best_axis_1e-16_ohm_m2": 9.4, "resistivity_times_mean_free_path_along_worst_axis_1e-16_ohm_m2": 16.6, "spin_polarisation_of_current_percent": 57}, "ground_state": {"method": "r²SCAN", "program": "dft", "energy_above_hull_meV_per_atom": 65, "magnetic_order": "ferrimagnetic"}, "notes_on_the_results": {"notes": ["The plasma frequency is 4.58 eV along a, 4.41 along b and 3.87 along c, with a root mean square of 4.30.", "The resistivity times λ is 9.40 × 10⁻¹⁶ Ω m² along a, 12.0 along b and 16.6 along c, with a harmonic mean of 12.0.", "The mean plasma frequency is 3.80 eV for the majority spin and 2.00 eV for the minority spin, which add in squares. In these sums the two spins have 0.25 and 0.40 states per eV and atom, with root-mean-square velocities of 5.50 and 2.29 × 10⁵ m/s. With one relaxation time, the current's spin polarisation is 57%, in favour of the majority spin."]}, "run_times": {"this_property": ["r²SCAN single point with band energies, 6 runs (8 atoms, 768 k-points, spin-polarised): from 22 s (bands at 405 k-points) to 39 s (bands at 320 k-points) on 16 vCPUs (Intel Xeon), summing to 2.7 min.", "BoltzTraP2, band interpolation and Boltzmann transport, 3 runs (8 atoms): from 10 s (18 bands, 322 irreducible k-points) to 15 s (19 bands, 810 irreducible k-points) on 4 vCPUs (AMD EPYC), summing to 36 s.", "Together these used 45 vCPU-minutes."]}}